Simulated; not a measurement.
{"formula": "CrFeAs2", "space_group": "Pnnm", "property": "orbital make-up of the electronic states", "method": {"name": "r²SCAN, with Löwdin's projections of the states", "program": "our DFT code", "known_error": "In our tests on 61 crystals, our DFT code and VASP agreed within 0.05 eV on a centre and 1 point on a share nine times in ten, but another choice of orbitals often changes a share by 10 to 60% of itself, and typically moves a centre by 0.1 eV, or by 0.3 for an early metal's d and 0.7 for a metal's p."}, "notes": ["Our DFT code projects the states on free atoms' orbitals, made orthogonal by Löwdin's method, and our own script averages over energy, so counts and shares are approximate.", "A shell's centre is the mean energy of the middle 80% of its filled states, over all its element's atoms, and its marks are the means around their 10% and 90% points. Its count includes its share of the bonds, so a formally empty shell has one too.", "Energies are from the Fermi level, and states are counted down to −12 eV, or −17 for Cr 3d, As 4s and As 4p. A shell may have gaps between its marks, so its centre is a mean and needn't be a level. Weight in a distant band can pull a mark far out, and the centre too.", "Densities of states are of both spins, and are converged to about 5%, except beside narrow peaks and in dips. Those at the Fermi level are averaged over about 0.1 eV, so beside a steep edge they take in its tail.", "The rest of the states lies in shells that aren't named, such as most elements' outer s, or in no orbital, as between the atoms. Most metals' empty p shells aren't projected on, so their neighbours' counts and shares take in part of that weight.", "The remaining notes are on the crystal's structure and ground state.", "The crystal's relaxation began in space group Pmn2_1 with 8 atoms in the primitive cell, and ended within 0.03 Å of the higher symmetry of space group Pnnm.", "r²SCAN puts the magnetic metals Cr, Fe and Co too low in energy beside many of their compounds, so one that has been made can seem unstable, most of all where that element is among its competing phases.", "r²SCAN can give a metal moments that are too large, or that the real one lacks, and can choose the wrong order."], "caution": "The crystal's structure or ground state is in some doubt; see the notes after the results.", "structure": {"cell": {"a": 5.525, "b": 6.292, "c": 3.696}, "sites": [["Cr", "2a", 0, 0, 0], ["Fe", "2d", 0, 0.5, 0.5], ["As", "4g", 0.2438, 0.3379, 0]], "relaxed_in": "r²SCAN", "starting_structure": "a calculated one from the Materials Project"}, "values": {"filled_shells": {"Cr 3d": {"electrons_per_atom": 5.0, "centre_eV": -2.44, "lower_mark_eV": -5.3, "upper_mark_eV": -0.9}, "Fe 3d": {"electrons_per_atom": 6.6, "centre_eV": -3.17, "lower_mark_eV": -5.0, "upper_mark_eV": -0.6}, "As 4s": {"electrons_per_atom": 1.7, "centre_eV": -11.64, "lower_mark_eV": -12.8, "upper_mark_eV": -8.1}, "As 4p": {"electrons_per_atom": 3.8, "centre_eV": -3.8, "lower_mark_eV": -6.0, "upper_mark_eV": -1.4}}, "states_at_the_fermi_level_per_eV_per_atom": 0.49, "mean_states_per_eV_per_atom_in_ranges_from_the_fermi_level": {"−1.5 to 0 eV": 0.54, "−0.3 to 0 eV": 0.49, "0 to 0.3 eV": 0.52, "0 to 1.5 eV": 0.7}, "shares_at_the_fermi_level_percent": {"Fe 3d": 63, "As 4p": 18, "Cr 3d": 13, "As 4s": 1, "the rest": 5}, "states_at_the_fermi_level_per_eV_per_atom_of_its_element": {"Cr 3d": 0.26, "Fe 3d": 1.23, "As 4s": 0.013, "As 4p": 0.18}}, "ground_state": {"method": "r²SCAN", "program": "our DFT code", "energy_above_hull_meV_per_atom": 45, "magnetic_order": "ferromagnetic", "kind_of_order_is_decided_in_this_method": false}, "notes_on_the_results": {"notes": ["Within 1.5 eV of the Fermi level the density of states, per eV and atom and averaged over about 0.1 eV, is highest (1.13) at +0.70 eV. Within 1.5 eV of the Fermi level it is lowest (0.44) at −1.10 eV.", "The remaining notes are on the crystal's structure and ground state.", "The magnetic order is undecided, since the lowest states are too close to rank with confidence."]}, "run_times": {"this_property": ["Our DFT code, r²SCAN single point with density of states (8 atoms, 420 k-points, 2,376-point k-mesh for the density of states, spin-polarised): 59 s on 16 vCPUs (AMD EPYC)."]}}